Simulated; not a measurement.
{"formula": "TiAgZn6", "space_group": "P4/mmm", "property": "magnetic ground state among collinear orders", "method": {"name": "r²SCAN", "program": "dft", "known_error": "On metals with no moment on V to Ni or in an f shell in our tests, it told rightly whether a magnet has a net moment or is an antiferromagnet in 4 of 7, gave moments to 7 of 18 that have no magnetic order, and made weak magnets' moments several times too large. Its competing phases and elements may have used any of our builds. Put on one zero, their energies agreed within 0.13 meV per atom in nine of ten, but about one magnetic run in fifty ended in another state."}, "notes": ["The moments are spins alone, and a site's is that within a sphere whose radius is about 0.4 of its atom's shortest bond."], "caution": "Some of these results are doubtful; see the notes after them.", "values": {"magnetic_order": "ferromagnetic", "kind_of_order_is_decided_in_this_method": false, "net_moment_μB_per_formula_unit": 0.26, "magnetisation_T": 0.026, "site_moments_μB": {"Ti": 0.21}, "spin_polarisation_at_fermi_level_percent": -10, "list_of_orders": [{"order": "parallel spins", "energy_meV_per_magnetic_atom": 0}, {"order": "no moments", "energy_meV_per_magnetic_atom": 2.8}]}, "structure": {"cell": {"a": 4.08, "c": 7.071}, "sites": [["Ti", "1a", 0, 0, 0], ["Ag", "1b", 0, 0, 0.5], ["Zn", "1c", 0.5, 0.5, 0], ["Zn", "1d", 0.5, 0.5, 0.5], ["Zn", "4i", 0, 0.5, 0.2489]], "relaxed_in": "r²SCAN", "starting_structure": "a calculated one from the Alexandria database"}, "ground_state": {"method": "r²SCAN", "program": "dft", "energy_above_hull_meV_per_atom": 27}, "notes_on_the_results": {"notes": ["By their coarse meshes of k-points, the list's energies can be several meV off.", "The polarisation is averaged over about 0.1 eV, and is negative since it favours the minority spin.", "The magnetic order is undecided, since the lowest states are too close to rank with confidence. The values are for one of them. DFT often gives a metal weak moments that the real one lacks, so this one's may not be real.", "This is the lowest state found from eight collinear starts. The list's distances and energies, per Ti, are from rougher runs with fewer k-points, on the structure relaxed from parallel spins. With the full k-points, and relaxed only where that promised a gain, the best other state lies 2.4 meV per Ti higher."]}}